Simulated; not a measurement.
{"formula": "LaVO4", "space_group": "P2_1/c", "property": "point defect", "of": {"defect": "Mg on La's site"}, "method": {"name": "HSE06 supercell at one k-point, with the atoms held where r²SCAN left them after a search in PBEsol, and corrected for its size", "program": "VASP 6.6.1, with our DFT code for the band gap and the permittivities, and pydefect 0.10.1 for the correction", "known_error": "Only two deep acceptors' levels were checked, which were 0.06 and 0.13 eV deeper than measured."}, "notes": ["Charges from +3 to −1 were calculated, in a supercell of 72 atoms whose images lie 9.9 Å apart. There, at one mean-value k-point, away from Γ, VASP relaxed 18 defect structures with PBEsol, and then, with r²SCAN, the best at each charge that the defect held. A relaxation stops, often at its first step in the second functional, once it is predicted to gain under 4 meV more in the first or 8 meV in the second, and that gain is counted. One that runs out of steps may have up to 50 meV left. The size correction (after Kumagai and Oba) uses a static permittivity of 13.4 to 18.7 by axis.", "This Mg has no valence electron left to give once the defect's charge is −1, so at +1 and +3 the further holes are on the host's atoms. Only the nearest neighbours are listed, so longer bonds may be left out.", "The remaining notes are on the crystal's structure and ground state.", "A real form can lie above another if it is made at high pressure or temperature. DFT can also misrank two forms, as r²SCAN puts rutile above anatase, and hcp Co above bcc.", "In our tests on thirteen oxides of pentavalent V, the gap in r²SCAN was from 13% narrower than the measured one to 30% wider, and more often wider."], "caution": "Some of these results are doubtful; see the notes after them.", "structure": {"cell": {"a": 6.724, "b": 7.29, "c": 8.4, "beta": 125.73}, "sites": [["La", "4e", 0.1756, 0.1564, 0.2781], ["V", "4e", 0.3138, 0.6649, 0.1988], ["O", "4e", 0.1116, 0.6562, 0.6141], ["O", "4e", 0.1814, 0.0016, 0.7541], ["O", "4e", 0.3424, 0.6054, 0.0181], ["O", "4e", 0.391, 0.2202, 0.1183]], "relaxed_in": "r²SCAN", "starting_structure": "a measured one from the Crystallography Open Database"}, "values": {"host_band_gap_eV": 5.15, "stable_charges": [3, 2, 1, -1], "transition_levels": [{"charges": "+3/+2", "above_valence_band_eV": 0.66, "below_conduction_band_eV": 4.49}, {"charges": "+2/+1", "above_valence_band_eV": 1.14, "below_conduction_band_eV": 4.01}, {"charges": "+1/-1", "above_valence_band_eV": 1.58, "below_conduction_band_eV": 3.57}]}, "ground_state": {"method": "r²SCAN", "program": "our DFT code", "energy_above_hull_meV_per_atom": 10, "magnetic_order": "none"}, "notes_on_the_results": {"notes": ["VASP then ran HSE06 on five of the defect's structures and on the perfect cell, with the atoms held. Those are the states that were stable in r²SCAN or might become so, and the hybrid hasn't tested any other charge. The valence-band top is the perfect cell's highest level, moved by r²SCAN's step from its k-point to the true top, and the gap of 5.2 eV is HSE06's by our DFT code.", "As the Fermi level rises through the gap, the defect's charge goes from +3 to +2, then +1, then −1. (+3/+2) lies 0.66 eV above the valence-band top and 4.49 eV below the conduction-band bottom. (+2/+1) lies 1.14 eV above the valence-band top and 4.01 eV below the conduction-band bottom. (+1/−1) lies 1.58 eV above the valence-band top and 3.57 eV below the conduction-band bottom. It takes more than one electron at once (negative U), and there the charge 0 lies 0.63 eV higher.", "Counting from the valence-band top, the study from r²SCAN's energies, in the same gap, has (+3/+2) at 0.42 eV; (+2/+1) at 1.08 eV; (+1/−1) at 1.46 eV.", "At a charge of −1, it has 5 O at 1.99 to 2.21 Å, where La had 9 O at 2.50 to 2.91 Å (of which 4 O are now 2.99 to 3.43 Å away), and lies 0.7 Å off the site. At a charge of +1, it has 6 O at 2.01 to 2.54 Å, where La had 9 O at 2.50 to 2.91 Å (of which 3 O are now 3.04 to 3.48 Å away), and lies 0.6 Å off the site, and 2 O atoms have moved 1.5 to 1.7 Å off their sites, and two O have formed a bond of 1.46 Å. At a charge of +2, with one unpaired electron and 58% of the atoms' spin on one O, it has 6 O at 1.97 to 2.55 Å, where La had 9 O at 2.50 to 2.91 Å (of which 3 O are now 3.06 to 3.45 Å away), and lies 0.7 Å off the site, and 2 O atoms have moved 1.9 to 2.0 Å off their sites, and two O have formed a bond of 1.37 Å. At a charge of +3, it has 6 O at 1.95 to 2.40 Å, where La had 9 O at 2.50 to 2.91 Å (of which 3 O are now 3.09 to 3.58 Å away), and lies 0.9 Å off the site, and 2 O atoms have moved 2.1 to 2.3 Å off their sites, and two O have formed a bond of 1.41 Å.", "At a charge of +2, HSE06 leaves a force of 2.1 eV/Å, net of any in the perfect cell, on an atom, so that state might gain up to some tenths of an eV by relaxing.", "In the study in r²SCAN, the last hole at a charge of +3 is bound hardly more deeply, if at all, than one that traps itself in the perfect crystal, which gains 0.49 eV with its self-interaction avoided. So it may belong or pass to the host, and that charge may not be stable. In such a compound of V, HSE06's gap may be too wide as well as too narrow, and the levels' depths err with it.", "The remaining notes are on the crystal's structure and ground state.", "The crystal lies 10 meV per atom above another structure of this formula, one from the Materials Project in space group I4_1/amd."]}, "run_times": {"this_property": ["Our DFT code, r²SCAN single point (24 atoms, 36 k-points): 26 s on 4 vCPUs (Intel Xeon).", "Our DFT code, HSE06 single point with band energies (24 atoms, 20 k-points, bands at 3 k-points): 2.5 min on 16 vCPUs (AMD EPYC).", "Our DFT code, r²SCAN single point with band energies (24 atoms, 60 k-points, bands at 4 k-points): 11 s on 16 vCPUs (AMD EPYC).", "Our DFT code, r²SCAN DFPT Γ-point phonons, permittivity and Born charges with their ground state (24 atoms, 36 k-points, further k-points of its own for the field's response): 1.7 min on 16 vCPUs (AMD EPYC).", "pydefect, finite-size charge corrections, 24 runs: 2 to 4 s each on 4 vCPUs, summing to 64 s.", "Its runs, timed or not, include those on the perfect crystal, and the semilocal search for the defect's structures."]}}